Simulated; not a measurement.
{"formula": "Ca2Ni4GaSn3", "space_group": "P-4m2", "property": "Bader charges", "method": {"name": "r²SCAN, with Bader's analysis of the density", "program": "our DFT code", "known_error": "In our tests on over 100 crystals, our DFT code's and VASP's mean charges of an element differed by 0.01 e in the median, and by about 0.3 e at most, in perchlorates, where our DFT code's match a calculation with all the electrons."}, "notes": ["Sites are numbered by element in the order of the structure's list, and are given only where an element's atoms differ by 0.05 e or more.", "A Bader charge is not an oxidation state: in a salt it's usually smaller, and in an alloy it also counts how the atoms share the space.", "Our own script averages the atoms' charges, and gives any maximum of the density on a bond between two like atoms of a non-metal or metalloid to those atoms.", "Electrons between the atoms, as in an electride, count as an atom's unless the density has a maximum there.", "The values leave out spin–orbit coupling."], "values": {"mean_charges_e": {"Ca": 1.41, "Ni": -0.59, "Ga": -0.03, "Sn": -0.15}, "charges_of_unlike_sites_e": {"Ni1": -0.46, "Ni2": -0.46, "Ni3": -0.72, "Sn1": -0.05, "Sn2": -0.2}, "mean_basin_volumes_Å3": {"Ca": 14.1, "Ni": 17.5, "Ga": 18.5, "Sn": 24.1}}, "structure": {"cell": {"a": 4.312, "c": 10.165}, "sites": [["Ca", "2g", 0, 0.5, 0.2491], ["Ni", "1a", 0, 0, 0], ["Ni", "1b", 0.5, 0.5, 0], ["Ni", "2g", 0, 0.5, 0.6239], ["Ga", "1c", 0.5, 0.5, 0.5], ["Sn", "1d", 0, 0, 0.5], ["Sn", "2g", 0, 0.5, 0.8711]], "relaxed_in": "r²SCAN", "starting_structure": "a calculated one from the Alexandria database"}, "ground_state": {"method": "r²SCAN", "program": "our DFT code", "energy_above_hull_meV_per_atom": 58, "magnetic_order": "none"}, "run_times": {"this_property": ["Our DFT code, r²SCAN single point with Bader charges (10 atoms, 486 k-points): 93 s on 4 vCPUs (Intel Xeon)."]}}